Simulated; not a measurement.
{"formula": "CeAuGe", "space_group": "P6_3mc", "property": "a calculation that gave no result", "of": {"calculation": "a metal's optical spectrum", "settings": {"wavelength": 633, "thickness": 10, "windows": true}}, "method": {"name": "a metal's optical spectrum, for the crystal as relaxed in r²SCAN", "program": "dft"}, "notes": ["The remaining notes are on the crystal's structure and ground state.", "r²SCAN leaves the 4f electron of trivalent Ce at the Fermi level, which can make an insulator a metal. A partly filled 4f shell has several states in r²SCAN, and a calculation can end in one that is up to 0.1 eV per atom above the lowest.", "r²SCAN can give a metal moments that are too large, or that the real one lacks, and can choose the wrong order."], "caution": "The crystal's structure or ground state is in some doubt; see the notes after the results.", "structure": {"cell": {"a": 4.47, "c": 8.046}, "sites": [["Ce", "2a", 0, 0, 0], ["Au", "2b", "1/3", "2/3", 0.2355], ["Ge", "2b", "1/3", "2/3", 0.7744]], "relaxed_in": "r²SCAN", "starting_structure": "a measured one from the Crystallography Open Database"}, "ground_state": {"method": "r²SCAN", "program": "dft", "energy_above_hull_meV_per_atom": 0, "magnetic_order": "antiferromagnetic", "kind_of_order_is_decided_in_this_method": false}, "notes_on_the_results": {"notes": ["It was stopped before it finished.", "The remaining notes are on the crystal's structure and ground state.", "The magnetic order is undecided, since the states that were compared may fill their orbitals differently.", "Spin–orbit coupling takes the ground state's density of states at the Fermi level from 0.08 to 0.22 per eV per atom."]}, "run_times": {"this_calculation": ["r²SCAN single point with independent-particle optics, unfinished (12 atoms, 432 k-points, 126 empty bands, spin-polarised): 5.0 h on 16 vCPUs (AMD EPYC)."]}}